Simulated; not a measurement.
{"material": "amorphous SiO₂/largely crystalline HfO₂ with an oxide layer of 75% Ag and 25% Mo", "family": "dipole layers between amorphous silica and largely crystalline hafnia", "design": {"dopant": "Mo", "codopant": "Ag", "share": 75}, "added_cations_1e14_per_cm2": {"Ag": 5.44, "Mo": 1.81}, "method": "Learned potentials made this structure. NEP89 quenched the two films, and PET-MAD relaxed them, and then, with every mass set to 25 u, melted the middle of the stack at 5000 K, held it at 3200 K for 4.5 ps, cooled it to 1400 K in 9 ps and then to 100 K, and relaxed it. r²SCAN at 500 eV (PAW, Γ point, dipole correction) then relaxed it for up to 12 steps, towards 0.12 eV/Å. Atoms tagged 0 stayed where the potentials put them, and those tagged 2 moved as one body. The undoped stacks' and crystalline oxides' values were calculated beforehand in the DFT code, with the same PAW files. A threshold shift is the vacuum step of a blank, which is the same stack with a layer of HfO₂, less this stack's.", "check_against_measurements": "This method missed its check: for six elements, differences between mean shifts were 0.32 V off, where 0.25 was allowed and predicting no change gives 0.44. That supports a large change's direction, and not its size. The other quantities are unchecked. No measured shift was compared for Ag. No measured shift was compared for Mo.", "limits": "There is no silicon channel, gate metal or fixed charge, and the layer was put at the interface by hand. The potentials have no explicit long-range electrostatics. PET-MAD's energies favour large dipoles more than r²SCAN's do, so it probably exaggerates differences between layers. The slab's free faces can set its gap. The melt's height is fixed by an assumed volume for each oxide, which the added thickness mostly repeats.", "note": "This is one small glass. Its step scatters from glass to glass by 0.6 to 1.2 V, depending on the layer, so only the mean of many is a prediction. A state's shares are as the DFT code divides it among the atoms, and another division would give other shares.", "zero_of_the_shifts": "The blank only adds HfO₂ to HfO₂, which should shift nothing, yet its vacuum step lies 0.26 ± 0.05 V from that of the stack with no layer, for an unknown cause. So the zero of these shifts is unsure by about that much, and those from the blank were mostly more negative than the measured ones.", "threshold_shift_of_all_cells_V": {"mean": -0.892, "standard_error": 0.084, "cells": 124, "mean_from_the_stack_with_no_layer": -0.617}, "r2SCAN": {"vacuum_step_hafnia_less_silica_eV": -1.81, "slab_gap_eV": 0.342, "highest_filled_state_shares": {"Si": 0.02, "O": 0.56, "Hf": 0.0, "Mo": 0.01, "Ag": 0.41}, "lowest_empty_state_shares": {"Si": 0.01, "O": 0.39, "Hf": 0.02, "Mo": 0.02, "Ag": 0.57}, "threshold_shift_V": 0.015, "largest_force_left_eV_per_angstrom": 0.275, "dopants": {"Ag": {"effective_coordination_number": 2.11, "oxygen_bond_angstrom": 2.233, "share_of_its_oxygens_on_Si": 0.3, "share_of_its_oxygens_on_Hf": 0.4}, "Mo": {"effective_coordination_number": 3.95, "oxygen_bond_angstrom": 1.787, "share_of_its_oxygens_on_Si": 0.0, "share_of_its_oxygens_on_Hf": 0.56}}, "Si_O_Si_bridges": 47, "oxygens_on_one_Si": 2, "O_O_bonds": 0}, "structure_from_the_learned_potentials": {"cell_angstrom": [10.5, 10.5, 29.0], "elements": "Si O O Si O O Si O O O O O O O O O O O Si Si O Si O O O O Si Si O O Si O O Si Si O Si O Si Si O O O O Si Si O O O O O O O Si Si O O O Si Si Si O O Si O O O Si O O O Si O O O O Hf O O O O Hf O O O O Hf O O O O O O Hf O Hf O O Hf O O O O Hf Hf Hf Hf Hf O Hf Hf Hf Hf O Hf Hf Hf O Hf O O O O Hf O Hf O O O O O O O O O O Hf O O Hf O Hf O O Mo O O Ag Ag O O O O Ag Ag Ag O O O Mo Ag", "tags": "00100110100011011001000010011011101100100111100001101101110010010111010111121121111211222212122221221222112121112122112211122111221212221122211211111111111111111", "positions_angstrom": [[9.808, 4.388, 6.014], [6.827, 3.411, 7.808], [10.498, 4.718, 12.144], [0.954, 9.727, 6.462], [6.502, 7.398, 5.466], [5.212, 6.975, 9.728], [3.003, 4.519, 9.28], [2.878, 5.903, 8.37], [8.572, 7.9, 9.708], [0.759, 0.532, 5.476], [5.803, 4.938, 6.018], [9.678, 7.114, 7.47], [5.944, 5.855, 12.172], [3.585, 1.489, 11.595], [9.866, 4.404, 7.629], [2.974, 8.159, 9.467], [6.874, 8.163, 11.588], [4.779, 7.23, 7.303], [6.358, 0.833, 6.45], [8.474, 8.292, 11.272], [8.28, 4.0, 5.62], [10.03, 7.358, 5.906], [0.396, 3.266, 5.522], [7.738, 0.859, 7.348], [6.435, 4.429, 10.094], [0.888, 8.255, 5.78], [6.811, 3.658, 6.212], [0.151, 6.215, 11.392], [2.473, 9.624, 11.434], [4.859, 0.7, 7.166], [0.055, 4.381, 9.07], [4.105, 7.663, 11.884], [5.448, 3.233, 12.266], [3.263, 0.778, 7.6], [5.801, 3.338, 9.081], [3.235, 4.848, 10.8], [3.914, 7.117, 8.646], [10.159, 9.804, 7.484], [5.251, 1.738, 11.541], [6.037, 6.415, 6.661], [4.265, 3.652, 8.627], [9.439, 1.945, 12.013], [5.723, 1.958, 9.957], [1.556, 3.782, 8.996], [5.554, 7.19, 11.312], [0.844, 1.93, 6.326], [7.196, 6.24, 7.82], [6.655, 10.052, 5.469], [10.175, 5.834, 5.34], [0.914, 0.92, 10.814], [9.575, 3.499, 10.024], [2.39, 1.992, 6.89], [1.516, 7.105, 11.616], [2.52, 0.586, 10.738], [7.415, 8.677, 5.863], [0.066, 5.851, 9.807], [9.069, 0.629, 9.588], [3.059, 0.754, 9.211], [9.21, 0.554, 7.995], [8.287, 7.394, 8.238], [9.816, 0.659, 11.022], [6.299, 2.237, 5.605], [8.869, 8.301, 5.218], [2.747, 8.084, 11.099], [10.222, 1.77, 7.526], [4.374, 3.073, 18.097], [6.117, 0.653, 12.274], [6.433, 4.394, 11.706], [7.6, 8.695, 7.505], [9.21, 9.737, 11.656], [2.43, 9.941, 7.13], [9.393, 3.564, 11.631], [9.738, 8.045, 19.951], [2.78, 7.984, 19.854], [6.249, 5.527, 20.061], [6.25, 9.077, 23.77], [6.252, 4.287, 18.213], [4.571, 8.272, 18.123], [2.752, 9.08, 23.772], [1.12, 3.02, 18.017], [1.227, 1.758, 15.169], [9.632, 9.507, 18.517], [9.771, 2.85, 19.855], [4.497, 6.674, 21.768], [1.03, 5.596, 18.127], [2.973, 9.691, 16.311], [4.495, 2.676, 23.344], [9.748, 6.638, 23.729], [0.999, 9.399, 21.959], [2.748, 3.825, 23.782], [6.139, 4.335, 16.259], [6.246, 1.383, 23.715], [6.109, 9.616, 16.322], [2.749, 0.014, 22.238], [0.991, 1.428, 21.759], [6.251, 0.014, 22.242], [4.494, 1.424, 21.758], [2.551, 0.263, 19.898], [9.75, 0.018, 22.245], [9.75, 9.082, 23.777], [9.784, 5.531, 20.098], [4.5, 9.397, 21.953], [7.999, 1.427, 21.763], [4.5, 7.93, 23.348], [0.961, 1.698, 19.615], [7.972, 1.723, 19.613], [0.996, 2.676, 23.349], [2.764, 4.269, 18.557], [6.243, 3.825, 23.772], [0.996, 6.985, 19.628], [7.993, 6.9, 19.637], [9.721, 4.326, 18.387], [8.001, 7.93, 23.349], [6.29, 8.05, 19.908], [6.247, 5.265, 22.248], [2.747, 5.266, 22.254], [4.558, 6.889, 19.641], [4.678, 1.259, 15.025], [0.999, 7.932, 23.354], [9.747, 1.386, 23.719], [6.244, 2.798, 19.755], [4.552, 0.297, 18.209], [8.078, 3.037, 18.018], [9.749, 5.268, 22.255], [8.002, 6.676, 21.767], [2.917, 9.407, 18.348], [9.813, 0.271, 20.112], [6.255, 0.288, 20.125], [7.999, 4.15, 21.962], [8.003, 9.399, 21.956], [2.731, 5.504, 20.154], [2.749, 6.637, 23.725], [8.057, 5.539, 18.156], [2.745, 1.383, 23.71], [0.998, 4.152, 21.967], [6.252, 6.634, 23.719], [6.292, 9.508, 18.429], [2.7, 2.81, 19.994], [4.494, 4.147, 21.957], [7.997, 2.679, 23.349], [9.746, 3.827, 23.781], [4.502, 1.711, 19.609], [4.412, 5.551, 18.149], [0.995, 6.679, 21.771], [10.421, 1.983, 16.247], [4.54, 9.108, 14.077], [0.966, 8.62, 18.177], [1.586, 4.69, 15.32], [3.012, 5.015, 12.933], [0.204, 0.744, 17.706], [9.41, 7.126, 11.947], [8.046, 8.313, 18.09], [7.97, 0.306, 18.203], [7.635, 0.908, 13.702], [3.204, 2.673, 14.257], [6.572, 2.275, 15.821], [10.083, 3.789, 16.223], [9.022, 1.321, 15.424], [7.966, 4.091, 12.173], [4.566, 10.033, 15.48], [4.29, 4.901, 15.404]]}, "structure_after_r2SCAN": {"cell_angstrom": [10.5, 10.5, 29.0], "elements": "Si O O Si O O Si O O O O O O O O O O O Si Si O Si O O O O Si Si O O Si O O Si Si O Si O Si Si O O O O Si Si O O O O O O O Si Si O O O Si Si Si O O Si O O O Si O O O Si O O O O Hf O O O O Hf O O O O Hf O O O O O O Hf O Hf O O Hf O O O O Hf Hf Hf Hf Hf O Hf Hf Hf Hf O Hf Hf Hf O Hf O O O O Hf O Hf O O O O O O O O O O Hf O O Hf O Hf O O Mo O O Ag Ag O O O O Ag Ag Ag O O O Mo Ag", "tags": "00100110100011011001000010011011101100100111100001101101110010010111010111121121111211222212122221221222112121112122112211122111221212221122211211111111111111111", "positions_angstrom": [[9.808, 4.388, 6.014], [6.827, 3.411, 7.808], [10.483, 4.721, 12.174], [0.954, 9.727, 6.462], [6.502, 7.398, 5.466], [5.208, 6.948, 9.728], [2.996, 4.509, 9.248], [2.878, 5.903, 8.37], [8.572, 7.878, 9.717], [0.759, 0.532, 5.476], [5.803, 4.938, 6.018], [9.678, 7.114, 7.47], [5.883, 5.828, 12.169], [3.485, 1.562, 11.552], [9.866, 4.404, 7.629], [2.983, 8.162, 9.456], [6.872, 8.127, 11.601], [4.779, 7.23, 7.303], [6.358, 0.833, 6.45], [8.469, 8.279, 11.271], [8.28, 4.0, 5.62], [10.03, 7.358, 5.906], [0.396, 3.266, 5.522], [7.738, 0.859, 7.348], [6.438, 4.411, 10.096], [0.888, 8.255, 5.78], [6.811, 3.658, 6.212], [0.152, 6.227, 11.38], [2.394, 9.637, 11.359], [4.859, 0.7, 7.166], [0.047, 4.373, 9.066], [4.09, 7.658, 11.874], [5.452, 3.2, 12.27], [3.263, 0.778, 7.6], [5.799, 3.332, 9.069], [3.263, 4.837, 10.769], [3.914, 7.117, 8.646], [10.159, 9.804, 7.484], [5.138, 1.743, 11.499], [6.037, 6.415, 6.661], [4.265, 3.652, 8.627], [9.39, 1.949, 12.011], [5.691, 1.961, 9.95], [1.548, 3.774, 9.011], [5.544, 7.18, 11.297], [0.844, 1.93, 6.326], [7.196, 6.24, 7.82], [6.655, 10.052, 5.469], [10.175, 5.834, 5.34], [0.86, 0.954, 10.792], [9.555, 3.516, 10.033], [2.39, 1.992, 6.89], [1.518, 7.103, 11.595], [2.458, 0.615, 10.705], [7.415, 8.677, 5.863], [0.064, 5.838, 9.814], [9.034, 0.627, 9.588], [3.044, 0.761, 9.202], [9.21, 0.554, 7.995], [8.287, 7.394, 8.238], [9.776, 0.665, 11.019], [6.299, 2.237, 5.605], [8.869, 8.301, 5.218], [2.732, 8.105, 11.077], [10.222, 1.77, 7.526], [3.606, 2.95, 17.639], [5.902, 0.551, 12.192], [6.421, 4.373, 11.701], [7.6, 8.695, 7.505], [9.173, 9.738, 11.654], [2.43, 9.941, 7.13], [9.354, 3.554, 11.628], [8.974, 7.922, 19.442], [1.985, 7.876, 19.357], [5.453, 5.377, 19.526], [5.466, 8.934, 23.257], [5.428, 4.137, 17.794], [3.762, 8.14, 17.612], [1.968, 8.937, 23.259], [0.452, 2.825, 17.503], [0.991, 1.827, 14.81], [8.907, 9.355, 17.997], [8.972, 2.7, 19.19], [3.713, 6.532, 21.254], [0.246, 5.396, 17.631], [2.235, 9.663, 15.81], [3.711, 2.534, 22.831], [8.964, 6.496, 23.216], [0.215, 9.256, 21.445], [1.965, 3.682, 23.268], [5.116, 4.163, 15.707], [5.462, 1.241, 23.201], [5.341, 9.346, 15.825], [1.965, -0.129, 21.725], [0.207, 1.286, 21.246], [5.467, -0.128, 21.728], [3.711, 1.281, 21.245], [1.828, 0.133, 19.405], [8.966, -0.124, 21.731], [8.966, 8.939, 23.263], [8.981, 5.394, 19.546], [3.716, 9.254, 21.44], [7.215, 1.285, 21.249], [3.716, 7.788, 22.835], [0.211, 1.538, 19.144], [7.189, 1.553, 19.09], [0.212, 2.534, 22.836], [1.978, 4.117, 18.099], [5.46, 3.682, 23.258], [0.219, 6.83, 19.119], [7.235, 6.761, 19.123], [8.913, 4.206, 17.802], [7.218, 7.788, 22.836], [5.513, 7.908, 19.393], [5.463, 5.122, 21.734], [1.964, 5.123, 21.741], [3.758, 6.8, 19.163], [4.315, 1.387, 14.944], [0.216, 7.79, 22.84], [8.963, 1.243, 23.206], [5.476, 2.668, 19.271], [3.807, 0.168, 17.665], [7.182, 2.912, 17.413], [8.965, 5.126, 21.742], [7.218, 6.534, 21.253], [2.104, 9.289, 17.828], [9.031, 0.141, 19.59], [5.493, 0.155, 19.591], [7.216, 4.008, 21.448], [7.219, 9.257, 21.443], [1.952, 5.396, 19.642], [1.965, 6.495, 23.212], [7.248, 5.392, 17.612], [1.961, 1.24, 23.196], [0.214, 4.009, 21.453], [5.468, 6.492, 23.206], [5.542, 9.347, 17.916], [1.926, 2.681, 19.528], [3.71, 4.005, 21.443], [7.213, 2.536, 22.835], [8.962, 3.685, 23.268], [3.727, 1.545, 19.114], [3.624, 5.447, 17.655], [0.211, 6.537, 21.258], [10.106, 1.841, 15.839], [3.796, 9.552, 13.583], [0.202, 8.388, 17.632], [0.908, 4.773, 14.437], [3.305, 5.119, 12.829], [-0.259, 0.505, 17.294], [9.414, 7.124, 11.957], [7.294, 8.168, 17.592], [7.232, 0.17, 17.659], [7.375, 0.634, 13.578], [2.976, 3.013, 14.507], [6.282, 2.312, 15.439], [9.386, 3.537, 15.749], [8.849, 0.936, 15.016], [7.953, 4.122, 12.197], [3.882, 10.144, 15.138], [3.67, 5.657, 15.392]]}, "run_times": ["melt and quench of 2 cells with the learned potential PET-MAD, 64 runs (161 atoms): 1,907 to 6,423 s each on 4 vCPUs (AMD EPYC, Intel Xeon).", "r²SCAN relaxation, 124 runs (161 atoms): 119 to 1,151 s each on 16 vCPUs (AMD EPYC, Intel Xeon).", "HSE06 single point, 4 runs (161 atoms): 482 to 932 s each on 16 vCPUs (AMD EPYC, Intel Xeon)."]}